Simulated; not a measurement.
{"formula": "Ba2GeP2", "space_group": "P2_1/c", "property": "self-trapping of a carrier as a small polaron", "of": {"carrier": "electron"}, "method": {"name": "r²SCAN+rVV10 supercell at one k-point, searched from several distortions in PBEsol, with the carrier's self-interaction avoided by taking its energy from an orbital of the distorted, neutral cell and its forces from a run with a twentieth of it, and corrected for the cell's size", "program": "VASP 6.6.1, with our DFT code for the permittivities, and pydefect 0.10.1 for the correction", "known_error": "In 34 cases in oxides and halides, of which only three were free holes, it agreed with measurement on whether a carrier traps itself."}, "notes": ["A starting distortion around a single atom was calculated for Ge and Ba, and for no other element.", "Only a few of the crystal's bonds and sites were distorted, so a trap elsewhere isn't ruled out."], "caution": "The crystal's structure or ground state is in some doubt; see the notes after the results.", "values": {"trapping_energy_eV": 0.0}, "structure": {"cell": {"a": 8.561, "b": 9.536, "c": 7.493, "beta": 105.97}, "sites": [["Ba", "4e", 0.0077, 0.1427, 0.2611], ["Ba", "4e", 0.4805, 0.6628, 0.0993], ["Ge", "4e", 0.357, 0.0296, 0.9737], ["P", "4e", 0.2369, 0.5988, 0.6582], ["P", "4e", 0.2446, 0.096, 0.6726]], "relaxed_in": "r²SCAN+rVV10", "starting_structure": "a calculated one from the Materials Project"}, "ground_state": {"method": "r²SCAN+rVV10", "program": "our DFT code", "energy_above_hull_meV_per_atom": 0, "magnetic_order": "none"}, "notes_on_the_results": {"notes": ["The supercell has 60 atoms, and its images lie 9.5 Å apart. In that cell, at one mean-value k-point, away from Γ, VASP relaxed four starting distortions with PBEsol, in which none bound the electron, and then the likeliest of them with r²SCAN+rVV10. In r²SCAN+rVV10, at that k-point, the undistorted cell's lowest empty orbital is 38% on Ge, 32% on P and 30% on Ba, counting only what lies within spheres about the atoms, which would miss much of it if it is s-like.", "No self-trapped electron was found. Held on and around one Ge (one with 1 Ge and 2 P neighbours), it costs 0.17 eV more than a free electron at the conduction-band bottom, and is on the verge of spreading out. So the trapping energy is given as 0. A large polaron, wider than the cell, isn't ruled out.", "The remaining notes are on the crystal's structure and ground state.", "At its size, the gap in r²SCAN+rVV10 is typically 20 to 40% too narrow, by our tests, and can be under half the real one."]}, "run_times": {"this_property": ["Our DFT code, r²SCAN single point (20 atoms, 20 k-points): 18 s on 4 vCPUs (AMD EPYC).", "Our DFT code, r²SCAN single point (20 atoms, 72 k-points): 11 s on 16 vCPUs (AMD EPYC).", "Our DFT code, r²SCAN single point with band energies, 4 runs (20 atoms, 40 k-points): from 14 s (bands at 48 k-points) to 28 s (bands at 103 k-points) on 16 vCPUs (AMD EPYC), summing to 83 s.", "Our DFT code, r²SCAN DFPT Γ-point phonons, permittivity and Born charges with their ground state (20 atoms, 40 k-points, further k-points of its own for the field's response): 3.3 min on 16 vCPUs (Intel Xeon).", "pydefect, finite-size charge corrections: 5 s on 4 vCPUs (AMD EPYC)."]}}